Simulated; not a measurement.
{"formula": "Na9CeSi4S12", "space_group": "C2", "property": "electric field gradients and quadrupole couplings", "method": {"name": "r²SCAN", "program": "dft", "known_error": "In our tests on 74 crystals, none a known magnet or with a U, 83 quadrupole couplings lay typically 10% from the measured ones, but small ones can be far off, and in four salts with nearly degenerate d orbitals Fe's Mössbauer splittings were mostly 1.6 to 3 times too large."}, "notes": ["The gradients are for atoms at rest. Vzz is the tensor's principal value of largest size. A coupling is the size of eQVzz/h, for the isotope's tabulated quadrupole moment Q (Stone, IAEA, INDC(NDS)-0833, 2021). A site's number counts its element's sites in the structure's order.", "Spin–orbit coupling is left out, which can move the gradients at and beside Ce. In our tests it moved some heavy elements' by next to nothing, and Bi's in Bi₂Se₃ by over half.", "The gradients are those of the magnetic state, whose order, uneven filling of the orbitals or slight distortion can give a site a gradient or an asymmetry that the structure's symmetry forbids. Where it makes a site's atoms differ, the largest is given. An NQR line leaves out the hyperfine field of that order, which would split it.", "The remaining notes are on the crystal's structure and ground state.", "r²SCAN leaves the 4f electron of trivalent Ce at the Fermi level, which can make an insulator a metal. A partly filled 4f shell has several states in r²SCAN, and a calculation can end in one that is up to 0.1 eV per atom above the lowest.", "r²SCAN can choose the wrong magnetic order, or give one to a crystal that really has none."], "caution": "Some of these results are doubtful; see the notes after them.", "values": {"sites": {"Na1": {"Vzz_1e21_V_per_m2": -0.22, "asymmetry": 0.37, "Vzz_axis": "at 48° to its shortest bond (to S)", "isotope": "23Na", "quadrupole_coupling_size_MHz": 0.566, "highest_NQR_line_MHz": 0.289}, "Na2": {"Vzz_1e21_V_per_m2": -0.3, "asymmetry": 0.38, "Vzz_axis": "at 39° to its shortest bond (to S)", "isotope": "23Na", "quadrupole_coupling_size_MHz": 0.747, "highest_NQR_line_MHz": 0.383}, "Na3": {"Vzz_1e21_V_per_m2": -0.22, "asymmetry": 0.36, "Vzz_axis": "at 48° to its shortest bond (to S)", "isotope": "23Na", "quadrupole_coupling_size_MHz": 0.543, "highest_NQR_line_MHz": 0.278}, "Na4": {"Vzz_1e21_V_per_m2": -1.03, "asymmetry": 0.84, "Vzz_axis": "towards a neighbouring S", "isotope": "23Na", "quadrupole_coupling_size_MHz": 2.6, "highest_NQR_line_MHz": 1.45}, "Na5": {"Vzz_1e21_V_per_m2": -0.4, "asymmetry": 0.31, "Vzz_axis": "at 14° to its shortest bond (to S)", "isotope": "23Na", "quadrupole_coupling_size_MHz": 1.02, "highest_NQR_line_MHz": 0.517}, "Na6": {"Vzz_1e21_V_per_m2": -0.67, "asymmetry": 0.86, "Vzz_axis": "towards a neighbouring S", "isotope": "23Na", "quadrupole_coupling_size_MHz": 1.69, "highest_NQR_line_MHz": 0.945}, "Ce": {"Vzz_1e21_V_per_m2": null}, "Si1": {"Vzz_1e21_V_per_m2": -3.67, "asymmetry": 0.46}, "Si2": {"Vzz_1e21_V_per_m2": -3.54, "asymmetry": 0.79}, "S1": {"Vzz_1e21_V_per_m2": 9.4, "asymmetry": 0.18, "isotope": "33S", "quadrupole_coupling_size_MHz": 15.8, "highest_NQR_line_MHz": 7.93}, "S2": {"Vzz_1e21_V_per_m2": 9.83, "asymmetry": 0.18, "isotope": "33S", "quadrupole_coupling_size_MHz": 16.5, "highest_NQR_line_MHz": 8.29}, "S3": {"Vzz_1e21_V_per_m2": 10.0, "asymmetry": 0.07, "isotope": "33S", "quadrupole_coupling_size_MHz": 16.8, "highest_NQR_line_MHz": 8.43}, "S4": {"Vzz_1e21_V_per_m2": 11.0, "asymmetry": 0.17, "isotope": "33S", "quadrupole_coupling_size_MHz": 18.4, "highest_NQR_line_MHz": 9.25}, "S5": {"Vzz_1e21_V_per_m2": 11.1, "asymmetry": 0.17, "isotope": "33S", "quadrupole_coupling_size_MHz": 18.7, "highest_NQR_line_MHz": 9.38}, "S6": {"Vzz_1e21_V_per_m2": 10.9, "asymmetry": 0.15, "isotope": "33S", "quadrupole_coupling_size_MHz": 18.3, "highest_NQR_line_MHz": 9.19}}}, "structure": {"cell": {"a": 14.721, "b": 11.597, "c": 6.732, "beta": 98.71}, "sites": [["Na", "2a", 0, 0, 0], ["Na", "2a", 0, 0.3159, 0], ["Na", "2b", 0, 0.8455, 0.5], ["Na", "4c", 0.2439, 0.1672, 0.2341], ["Na", "4c", 0.2461, 0.9865, 0.7511], ["Na", "4c", 0.2483, 0.8417, 0.251], ["Ce", "2b", 0, 0.5003, 0.5], ["Si", "4c", 0.0791, 0.6679, 0.0236], ["Si", "4c", 0.0797, 0.1615, 0.5316], ["S", "4c", 0.12, 0.3207, 0.3933], ["S", "4c", 0.1199, 0.5121, 0.8835], ["S", "4c", 0.1219, 0.66, 0.3438], ["S", "4c", 0.1263, 0.0152, 0.3864], ["S", "4c", 0.1257, 0.8169, 0.8912], ["S", "4c", 0.1261, 0.1648, 0.8443]], "relaxed_in": "r²SCAN", "starting_structure": "a guess, made by putting other elements into another crystal's structure, and relaxing or resizing it with learned potentials"}, "ground_state": {"method": "r²SCAN", "program": "dft", "energy_above_hull_meV_per_atom": 0, "magnetic_order": "antiferromagnetic", "kind_of_order_is_decided_in_this_method": false}, "notes_on_the_results": {"notes": ["In 10²¹ V/m², Vzz comes out as −3.49 (asymmetry 0.03) at Ce. That isn't given as a value, since the f shell may be partly filled, and this calculation can't be relied on for which of its orbitals are filled.", "Where the asymmetry is near 1, Vzz's sign and axis say little.", "The remaining notes are on the crystal's structure and ground state.", "The magnetic order is undecided, since the states that were compared may fill their orbitals differently.", "Beside the open 4f shell of trivalent Ce, the gap in r²SCAN usually opens at the 4f levels, and one of this size was typically a third of HSE06's in our tests."]}, "run_times": {"this_property": ["r²SCAN single point with electric field gradients (52 atoms, 45 k-points, spin-polarised): 16 min on 16 vCPUs (Intel Xeon)."]}}